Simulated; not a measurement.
{"formula": "LaMg6In6", "space_group": "Immm", "property": "relaxed structure and formation energy", "method": {"name": "r²SCAN", "program": "dft", "known_error": "On alloys and other crystals with few anions or none in our tests, it missed measured formation enthalpies by 0.05 eV per atom and volumes by 1.5% on average. Its competing phases and elements may have used any of our builds. Put on one zero, their energies agreed within 0.13 meV per atom in nine of ten, but about one magnetic run in fifty ended in another state."}, "notes": ["A learned potential took the relaxation's first steps, and DFT finished it. No distortion of lower symmetry was looked for, except any that an order of spins or orbitals brings, so the crystal may be unstable against one.", "The hull is built from a list of measured and predicted phases of these elements, in the same method. Most of those were relaxed by a learned potential and then loosely by DFT, which in a few left the potential's cell as it was.", "The states at the Fermi level are averaged over about 0.1 eV.", "A label such as Mg1 counts that element's sites, in the structure's order.", "The formation energy is relative to double hcp La, hcp Mg and tetragonal In.", "Our list of phases has no other structure of this formula, so none was compared."], "structure": {"cell": {"a": 6.159, "b": 9.792, "c": 10.396}, "sites": [["La", "2a", 0, 0, 0], ["Mg", "4h", 0, 0.2597, 0.5], ["Mg", "8k", 0.25, 0.25, 0.25], ["In", "4g", 0, 0.3497, 0], ["In", "4i", 0, 0, 0.3446], ["In", "4j", 0.5, 0, 0.1732]], "relaxed_in": "r²SCAN", "before_relaxation": {"source": "a calculated one from the Alexandria database", "space_group": "Immm", "cell": {"a": 6.165, "b": 9.902, "c": 10.439}, "sites": [["La", "2a", 0, 0, 0], ["Mg", "4h", 0, 0.2608, 0.5], ["Mg", "8k", 0.25, 0.25, 0.25], ["In", "4g", 0, 0.3481, 0], ["In", "4i", 0, 0, 0.3432], ["In", "4j", 0.5, 0, 0.1751]]}}, "values": {"formation_energy_eV_per_atom": -0.258, "energy_above_hull_meV_per_atom": 16, "cohesive_energy_eV_per_atom": 2.46, "band_gap_eV": 0.0, "states_at_fermi_level_per_eV_per_atom": 0.32, "unenhanced_sommerfeld_coefficient_mJ_per_K2_per_mol_of_atoms": 0.76, "density_g_per_cm3": 5.16, "volume_Å3_per_atom": 24.11, "magnetic_order": "none", "dimensions_of_bonding": 3, "is_polar": false, "nearest_neighbours_Å": {"In–In": 2.94, "Mg–In": 2.96, "La–In": 3.42}, "neighbours": {"La": "8 In (2 at 3.42, 4 at 3.57 and 2 at 3.58 Å) and 12 Mg (4 at 3.88 and 8 at 3.89 Å)", "Mg1": "6 In (2 at 2.96, 2 at 3.01 and 2 at 3.26 Å), 4 Mg at 3.02 Å and 2 La at 3.88 Å [distorted icosahedron]", "Mg2": "6 In (2 at 3.00, 2 at 3.05 and 2 at 3.17 Å), 4 Mg (2 at 3.02 and 2 at 3.08 Å) and 2 La at 3.89 Å [icosahedron]", "In1": "7 In (1 at 2.94, 2 at 3.70 and 4 at 3.78 Å), 6 Mg (4 at 3.17 and 2 at 3.26 Å) and 1 La at 3.42 Å", "In2": "6 Mg (2 at 3.01 and 4 at 3.05 Å), 3 In (1 at 3.23 and 2 at 3.56 Å) and 1 La at 3.58 Å", "In3": "6 Mg (2 at 2.96 and 4 at 3.00 Å), 5 In (2 at 3.56, 1 at 3.60 and 2 at 3.70 Å) and 2 La at 3.57 Å"}, "lowest_mixture_of_other_formulas": [{"formula": "Mg2In", "space_group": "P-62m", "share_of_atoms": 0.692, "formation_energy_eV_per_atom": -0.13, "structure_is_from": "the Materials Project"}, {"formula": "LaIn3", "space_group": "P6_3/mmc", "share_of_atoms": 0.308, "formation_energy_eV_per_atom": -0.598, "structure_is_by_analogy": true}], "energy_above_that_mixture_meV_per_atom": 16}, "notes_on_the_results": {"notes": ["The relaxed crystal is itself among the listed phases, one from Alexandria.", "No moments survive from a start with parallel spins."]}, "run_times": {"relaxation_and_ground_state": ["The learned potential PET-MAD, first guess at the structure, which DFT may not use (13 atoms): 14 s on 4 vCPUs (AMD EPYC).", "r²SCAN single point, 3 runs (13 atoms): from 13 s (32 k-points, spin-polarised) to 23 s (96 k-points, spin-polarised, light settings) on 4 vCPUs (AMD EPYC), summing to 49 s.", "r²SCAN single point (13 atoms, 288 k-points): 9 s on 16 vCPUs (AMD EPYC).", "r²SCAN relaxation (13 atoms, 144 k-points, 6 steps): 14 s on 16 vCPUs (AMD EPYC).", "r²SCAN single point with band energies (13 atoms, 160 k-points, bands at 136 k-points): 16 s on 16 vCPUs (AMD EPYC).", "Together these used 15 vCPU-minutes."]}}